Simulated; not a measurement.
{"formula": "Al2O3", "space_group": "C2/m", "property": "point defect", "of": {"defect": "Be on Al's site", "site": ["Al", "4i", 0.0904, 0, 0.2957]}, "method": {"name": "HSE06 supercell at one k-point, with the atoms relaxed from where r²SCAN left them after a search in PBEsol (or, for a state with two separate holes, where PBEsol+U then moved them), and corrected for its size, with r²SCAN's changes of energy in a larger supercell of 190 atoms", "program": "VASP 6.6.1, with our DFT code for the band gap and the permittivities, and pydefect 0.10.1 for the correction", "known_error": "Only two deep acceptors' levels were checked, which were 0.06 and 0.13 eV deeper than measured; it binds localised holes less deeply than our study in r²SCAN, by up to 2 eV in the widest gaps; those tests had no larger supercell and no relaxation in the hybrid. No level for a second hole on a separate O was checked against measurement."}, "notes": ["The remaining notes are on the crystal's structure and ground state.", "A real form can lie above another if it is made at high pressure or temperature. DFT can also misrank two forms, as r²SCAN puts rutile above anatase, and hcp Co above bcc.", "The gap in r²SCAN is typically 20 to 30% too narrow, by our tests."], "caution": "Some of these results are doubtful; see the notes after them.", "structure": {"cell": {"a": 11.809, "b": 2.91, "c": 5.62, "beta": 104.05}, "sites": [["Al", "4i", 0.0904, 0, 0.2957], ["Al", "4i", 0.342, 0, 0.1828], ["O", "4i", 0.1606, 0, 0.6089], ["O", "4i", 0.1735, 0, 0.067], ["O", "4i", 0.4952, 0, 0.7573]], "relaxed_in": "r²SCAN", "starting_structure": "a measured one from the Crystallography Open Database"}, "values": {"host_band_gap_eV": 6.58, "stable_charges": [1, 0, -1], "further_charges_may_be_stable": true, "transition_levels": [{"charges": "+1/0", "above_valence_band_eV": 0.29, "below_conduction_band_eV": 6.29}, {"charges": "0/-1", "above_valence_band_eV": 1.13, "below_conduction_band_eV": 5.45}]}, "ground_state": {"method": "r²SCAN", "program": "our DFT code", "energy_above_hull_meV_per_atom": 21, "magnetic_order": "none"}, "notes_on_the_results": {"notes": ["Charges from +1 to −1 were calculated, in a supercell of 100 atoms whose images lie 10.2 Å apart. There, at one mean-value k-point, away from Γ, VASP relaxed 37 defect structures with PBEsol, and then, with r²SCAN, the best at each charge that the defect held. A relaxation stops, often at its first step in the second functional, once it is predicted to gain under 4 meV more in the first or 8 meV in the second, and that gain is counted. One that runs out of steps may have up to 50 meV left. The size correction (after Kumagai and Oba) uses a static permittivity of 8.0 to 8.5 by axis. Each of two sites of Al had its own search through the charges. The numbers here are for the site Al1, on which the defect costs least in r²SCAN, to within 0.05 eV, at a charge of 0.", "VASP then relaxed the perfect cell and four of the defect's structures in HSE06, on the same lattice. The perfect cell's atoms hardly moved. The valence-band top is the perfect cell's highest level, moved by r²SCAN's step from its k-point to the true top. The gap of 6.58 eV is HSE06's by our DFT code on r²SCAN's structure, plus the 0.02 eV by which relaxing widened it at the cell's k-point.", "With r²SCAN, VASP also relaxed the states that are stable or nearly so in a larger supercell, of 190 atoms whose images lie 12.9 Å apart, and corrected them likewise. That changed their energies by −0.01 eV at 0 and −0.01 eV at −1. HSE06 wasn't run in that cell, and its energies at those charges are given the same changes.", "At a charge of +1, HSE06 was also run on a state with two holes on separate O atoms and parallel spins, which PBEsol and r²SCAN seldom keep. For its structure, VASP relaxed the state at a charge of 0 in PBEsol with a Hubbard U of 7 eV on O's 2p shell. It then started a second hole on each of three likely O atoms nearby, in turn, and kept the lowest result. The atoms' moves as that hole settled were added to the structure that the hybrid has at 0, and the hybrid relaxed them from there. No energy here includes the U. That state takes the same change from the larger supercell as the state at a charge of 0. With its holes 2.7 Å apart, and 1.6 and 1.7 Å from the defect, it lies 0.17 eV below the search's own state at a charge of +1, and so is the one that counts. The search's state has no spin, and holds both holes in an O–O bond of 1.50 Å, a peroxide. The search may have missed a peroxide on another pair of O atoms that is lower than either state. That would put the second hole's level further above the valence-band top, and could leave the charge between the two levels unstable. The separate holes were calculated on no other pair of O atoms, nor with opposed spins, so a state with two holes may lie lower than any here. Nor was a third hole started on a further O, which might add a level.", "As the Fermi level rises through the gap, the defect's charge goes from +1 to 0, then −1. (+1/0) lies 0.29 eV above the valence-band top and 6.29 eV below the conduction-band bottom. (0/−1) lies 1.13 eV above the valence-band top and 5.45 eV below the conduction-band bottom.", "Counting from the valence-band top, the study from r²SCAN's energies, in HSE06's gap of 6.56 eV on r²SCAN's structure, has (0/−1) at 1.95 eV. That study's energy at a charge of 0 isn't plain r²SCAN's, whose self-interaction tends to spread a carrier. The trapped hole's energy is taken from its orbital, as calculated in the same structure without that carrier.", "At a charge of −1, it has 4 O at 1.64 to 1.81 Å, where Al had 4 O at 1.75 to 1.80 Å. At a charge of 0, with one unpaired electron and 81% of the atoms' spin on one O, it has 4 O at 1.60 to 1.90 Å, where Al had 4 O at 1.75 to 1.80 Å, and lies 0.3 Å off the site. At a charge of +1, with two unpaired electrons and 72% of the atoms' spin on two O, it has 4 O at 1.58 to 1.78 Å, where Al had 4 O at 1.75 to 1.80 Å.", "The defect's own relaxation in HSE06 gained 0.21 eV at +1, 0.02 eV at 0 and 0.01 eV at −1. With self-interaction taken out, the study in r²SCAN traps a hole 1.95 eV from the valence-band top, at a charge of 0. Methods can differ by half an eV or more on such a carrier, even on one structure.", "No figures are given for its capture of an electron at a charge of 0, since the runs don't settle how much energy the atoms then give to phonons.", "The levels on the other site are only for information, and are from r²SCAN's energies in the first supercell, counted from HSE06's valence-band top. On Al2 it costs 0.99 eV more in mid-gap, and has (0/−1) at 1.77 eV.", "Except in the state with two separate holes, each charge's spin was chosen at a k-point that splits degenerate levels, and in PBEsol unless another came close there, so a higher one may be the true one. Only the nearest neighbours are listed, so longer bonds may be left out. An element's sites are numbered in the order in which the structure lists them.", "HSE06 often makes so wide a gap too narrow, by a few tenths of an eV or, in the widest, by over 2 eV, so levels may lie further from one edge or both than is given, and one just inside the true gap may be missed.", "The remaining notes are on the crystal's structure and ground state.", "The crystal lies 21 meV per atom above another structure of this formula, a measured one (COD 2300448) in space group R-3c."]}, "run_times": {"this_property": ["Our DFT code, r²SCAN single point (10 atoms, 96 k-points): 4 s on 4 vCPUs (AMD EPYC 9R45).", "Our DFT code, HSE06 single point with band energies (10 atoms, 80 k-points, bands at 3 k-points): 26 s on 16 vCPUs (AMD EPYC).", "Our DFT code, r²SCAN single point with band energies (10 atoms, 200 k-points, bands at 4 k-points): 7 s on 4 vCPUs (AMD EPYC).", "Our DFT code, r²SCAN DFPT Γ-point phonons, permittivity and Born charges with their ground state (10 atoms, 96 k-points, further k-points of its own for the field's response): 26 s on 4 vCPUs (Intel Xeon 6975P-C).", "pydefect, finite-size charge corrections, 56 runs: 2 to 3 s each on 4 vCPUs, summing to 2.3 min.", "Its runs, timed or not, include those on the perfect crystal, and the semilocal search for the defect's structures."]}}